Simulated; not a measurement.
{"series": "Interstitial Ca at the dislocations of Si", "what_changes": "the dislocation", "about": "These values are gathered from the members' own records, and the series may have further members that aren't given here. A pair of members is compared in the methods that have both. The methods disagree on it if two put it in opposite orders, each by more than any stated margin, and it's otherwise too close to tell if one is within that margin. Signs are counted likewise. A percentage is null where the mean size is within the margin. Agreement between methods doesn't show that they're right.", "quantities": [{"quantity": "the binding energy at the best place found, with the Fermi level at mid-gap unless a note says otherwise, in eV (positive for attraction)", "methods_and_checks": ["Plane-wave PAW DFT, on periodic arrays of dislocations 1 to 4 nm apart. r²SCAN relaxed the structures, and the other methods are single points. This kind of calculation missed its small check against measurements. In Si, r²SCAN binds neutral O 44% and neutral B 90% more strongly than measured, and neutral Au 53% more weakly, though measurements average over sites. A weaker check of sites, mostly against images of nitride alloys, passed with 9 of 10: in eight cases in GaN, AlN and diamond (four from one experiment) r²SCAN puts the solute on the observed side of the core, as its size alone would, and in GaN it picks the dislocation that gathers more Al, but not the one that gathers more Mg. Binding energies in other hosts, and the charge levels, are unchecked."], "members": [{"member": "30° Shockley partial", "note": "Its charge is +2 at the core and +2 in the perfect crystal.", "r²SCAN": 2.57, "HSE06": 2.52, "dielectric-dependent r²SCAN hybrid": 2.58}, {"member": "90° Shockley partial (double period)", "note": "Its charge is +2 at the core and +2 in the perfect crystal.", "r²SCAN": 2.08, "HSE06": 2.03, "dielectric-dependent r²SCAN hybrid": 2.09}, {"member": "90° Shockley partial (single period)", "note": "Its charge is +2 at the core and +2 in the perfect crystal. Its record lists doubts.", "r²SCAN": 2.1, "HSE06": 2.04, "dielectric-dependent r²SCAN hybrid": 2.11}, {"member": "Frank partial of interstitial type", "note": "Its charge is +2 at the core and +2 in the perfect crystal.", "r²SCAN": 1.95, "HSE06": 1.89, "dielectric-dependent r²SCAN hybrid": 1.94}, {"member": "Frank partial of vacancy type", "note": "Its charge is +1 at the core and +2 in the perfect crystal.", "r²SCAN": 2.07, "HSE06": 1.89, "dielectric-dependent r²SCAN hybrid": 2.06}, {"member": "perfect 60° dislocation (glide set)", "note": "Its charge is +2 at the core and +2 in the perfect crystal. In r²SCAN the clean cell would itself take up charge at that Fermi level, so the neutral line isn't the true reference there.", "r²SCAN": 2.92, "HSE06": 2.83, "dielectric-dependent r²SCAN hybrid": 2.93}, {"member": "Lomer edge dislocation", "note": "Its charge is +2 at the core and +2 in the perfect crystal. Its record lists doubts.", "r²SCAN": 2.53, "HSE06": 2.45, "dielectric-dependent r²SCAN hybrid": 2.53}, {"member": "perfect screw dislocation (glide set)", "note": "Its charge is +1 at the core and +2 in the perfect crystal.", "r²SCAN": 2.28, "HSE06": 2.13, "dielectric-dependent r²SCAN hybrid": 2.27}], "agreement": {"margin": 0.03, "all methods": {"on_each_member's_sign": {"agree": 8, "disagree": 0}, "on_each_pair's_order": {"agree": 24, "disagree": 0, "too_close_to_tell": 4}}, "HSE06 against r²SCAN": {"on_each_member's_sign": {"agree": 8, "disagree": 0}, "on_each_pair's_order": {"agree": 24, "disagree": 0, "too_close_to_tell": 4}, "mean_difference": -0.09, "mean_absolute_difference_as_percent_of_the_mean_size": 3.9, "mean_absolute_difference_in_changes_between_members_as_percent_of_their_mean_size": 14.0}, "dielectric-dependent r²SCAN hybrid against r²SCAN": {"on_each_member's_sign": {"agree": 8, "disagree": 0}, "on_each_pair's_order": {"agree": 25, "disagree": 0, "too_close_to_tell": 3}, "mean_difference": 0.00125, "mean_absolute_difference_as_percent_of_the_mean_size": 0.4, "mean_absolute_difference_in_changes_between_members_as_percent_of_their_mean_size": 2.9}}}]}